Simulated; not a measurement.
{"fragment": "SiIOC(CH3)(CHC(CH3)(O))", "formula": "SiC5H7O2I", "face": "CoSi₂(110)", "about": "Part of a network of reactions for the thermal atomic layer deposition of CoSi2 on itself. The slab was cut from the crystal at rev-vdW-DF2's lattice (a = 5.349 Å), and is 7.6 Å thick, with its lowest 60% of atoms held and Co and Si outermost. In rev-vdW-DF2 its surface energy is 16% above that of the lowest face that was tried, (111), at chemical potentials midway between those of the film's equilibria with its two neighbouring solids. In rev-vdW-DF2's tests of this slab with Cl, CO and an adatom, a finer k-mesh than the energies' moved an energy of adsorption by up to 0.03 eV (1.8%), a wider cell (where the site was the same) by 0.02 eV (1.3%), and more held layers by 0.03 eV (1.8%), where the percentages are of those energies' mean size.", "method": "Plane-wave PAW DFT. rev-vdW-DF2 made the structures and vibrations, from starts that learned potentials proposed, and r²SCAN+rVV10, optB88-vdW and RPBE are single points on those structures. optB88-vdW is close kin to rev-vdW-DF2, so their agreement shows little, and RPBE has no dispersion, so it binds large fragments too weakly. A star marks what is adsorbed. Each fragment is alone in its cell on a clean face, where a film that grows is crowded and rough. Energies are electronic, with no zero-point energy unless they say so. The slab is Co30Si60, with its lowest 54 atoms held, in a cell of 1.21 nm² by 25 Å, with a dipole correction. Its k-mesh is 2×2 shifted for structures and 3×3 shifted for energies, which are extrapolated from a Gaussian smearing of 0.2 eV. Each energy had a search for lower electronic states. rev-vdW-DF2's also tested for a magnet, and the other methods have spin only where it found one. Free molecules and solids were relaxed in rev-vdW-DF2 too, in cells and meshes of their own, and each method has one cutoff for them and the slab. Atoms count as bonded within 1.22 times the sum of their covalent radii plus 0.1 Å, and hollows of different stacking aren't told apart. Wavenumbers are with the slab held still, so by the reduced mass the stretch of a bond to one of its atoms is too low, by up to about half where that atom is much the lighter.", "search": "The learned potential PET-MAD relaxed 112 starts, which were made by docking it at random sites. It then tried 96 changes to the lowest. Another learned potential relaxed 144 more starts. DFT relaxed 5 of the proposed structures.", "known_errors": ["Against 9 binding energies of H, O and small molecules on Ru, Rh and Ir, derived from measurements, the mean absolute error was 0.33 eV (29% of the mean size) in rev-vdW-DF2, 0.49 (43%) in r²SCAN+rVV10, 0.33 (29%) in optB88-vdW and 0.29 (25%) in RPBE. In rev-vdW-DF2, all of them were too strong. RPBE's error is mostly that of NH₃ and two alkanes, which it binds too weakly or not at all. In rev-vdW-DF2, 7 differences between them of over 0.2 eV (0.61 on average) were 25% off, and 100% had the right sign. So rev-vdW-DF2 missed our pass mark (0.2 eV and 25%, with differences under 50% off and 85% right in sign). Trends between faces are barely tested. No measured case had a halogen, a precursor or a large ligand, or was on Mo or a compound.", "A random 75 early fragments were searched again, about three times as hard and from another seed. In rev-vdW-DF2 that found a state over 0.1 eV lower (3% of a mean formation energy) in 6 of them, by at most 0.8 eV. The larger ones among them had had about 50 to 65 starts on PET-MAD, where later ones have 112."], "first_starts_that_became_something_else_on_PET-MAD": {"SiOC(CH3)(CHC(CH3)(O))* + I*": 11, "cyclo[C(CH3)CHC(CH3)OSiIO]*": 9, "acac* + SiI*": 8, "cyclo[C(CH3)(CHC(CH3)(O))OSiI]*": 6, "others": 8}, "formation_energy_eV": {"reaction": "5 CH4(g) + 2 H2O(g) + SiH4(g) + HI(g) → SiIOC(CH3)(CHC(CH3)(O))* + 11 H2(g)", "rev-vdW-DF2": 1.97, "r²SCAN+rVV10": 2.23, "optB88-vdW": 1.89, "RPBE": 5.0, "range": "3.11 eV, 112% of their mean size (0.34 eV without RPBE)", "signs": "agree"}, "in_rev-vdW-DF2": {"bonded": "C to 1 Co (×2); O to 1 Si (×2); C to 1 Si; Si to 1 Co and 2 Si", "bonds_to_the_slab_Å": {"C5–Co(s)": [2.1], "O6–Si(s)": [1.72], "C7–Co(s)": [2.1], "C9–Si(s)": [1.94], "O14–Si(s)": [1.99], "Si15–Co(s)": [2.17], "Si15–Si(s)": [2.42, 2.75]}, "own_bonds_Å": {"C1–C5": 1.5, "C5–O6": 1.42, "C5–C7": 1.43, "C7–C9": 1.51, "C9–C10": 1.51, "C9–O14": 1.5, "O14–Si15": 1.75, "Si15–I16": 2.47}, "bader_charge_e": -1.68, "bader_charges_e": {"C1": 0.04, "C5": 0.38, "O6": -1.29, "C7": -0.14, "C9": -0.18, "C10": 0.03, "O14": -1.39, "Si15": 1.17, "I16": -0.45}, "work_function_eV": {"clean": 5.09, "with_it": 4.58}, "d_band_centre_of_the_bonded_atoms_when_clean_eV": -1.17, "largest_move_of_a_slab_atom_Å": 0.31, "poses_and_their_eV_above_it_on_the_structures_mesh": [["C to 1 Co (×2); O to 1 Si (×2); C to 1 Si; Si to 1 Co and 2 Si", 0.0], ["C to 1 Co (×2); O to 1 Si; C to 1 Si; Si to 1 Co and 2 Si", 0.03], ["C to 1 Si (×3); O to 1 Si; Si to 1 Co and 2 Si", 0.06], ["C to 1 Co and 1 Si; O to 1 Si; C to 1 Si (×2); Si to 1 Co and 1 Si", 0.24]], "structure_Å": "C1 0.00 0.00 2.98; H2 -0.80 0.73 3.15; H3 0.90 0.52 2.62; H4 0.25 -0.48 3.94; C5 -0.42 -1.07 2.01; O6 0.65 -1.94 1.71; C7 -1.78 -1.50 1.98; H8 -2.46 -0.89 2.58; C9 -2.23 -2.92 1.71; C10 -1.83 -3.93 2.76; H11 -2.18 -4.94 2.49; H12 -0.74 -3.95 2.86; H13 -2.26 -3.65 3.74; O14 -3.72 -3.01 1.54; Si15 -5.15 -2.02 1.71; I16 -5.29 -1.33 4.08; Co(s) -1.27 -0.64 0.14; Si(s) 0.60 -2.24 0.02; Si(s) -1.65 -3.13 -0.13; Si(s) -4.40 -4.02 -0.04; Co(s) -6.32 -2.72 0.02; Si(s) -5.59 -0.34 0.03"}, "run_times": ["a search for a fragment's poses with the learned potential PET-MAD (106 atoms): 2,296 s on 16 vCPUs (Intel Xeon).", "relaxations with a learned potential, and not DFT (106 atoms): 39 s on one shared H100.", "rev-vdW-DF2 relaxation of a slab, 6 runs (90 to 106 atoms): 25 to 255 s each on 16 vCPUs (AMD EPYC, Intel Xeon).", "rev-vdW-DF2 single point on a slab, with a search for lower electronic states, 4 runs (90 to 106 atoms): 59 to 484 s each on 16 vCPUs (AMD EPYC, Intel Xeon).", "r²SCAN+rVV10 single point on a slab, with a search for lower electronic states, 2 runs (90 to 106 atoms): 132 to 376 s each on 16 vCPUs (AMD EPYC, Intel Xeon).", "optB88-vdW single point on a slab, with a search for lower electronic states, 2 runs (90 to 106 atoms): 70 to 154 s each on 16 vCPUs (AMD EPYC, Intel Xeon).", "RPBE single point on a slab, with a search for lower electronic states, 2 runs (90 to 106 atoms): 38 to 83 s each on 16 vCPUs (AMD EPYC, Intel Xeon).", "rev-vdW-DF2 force constants of an adsorbate by finite differences in the DFT code, 3 runs (106 atoms): 798 to 1,072 s each on 16 vCPUs (AMD EPYC, Intel Xeon)."]}